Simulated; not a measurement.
{"formula": "Fe3Ni5", "space_group": "Cmmm", "property": "Bader charges", "method": {"name": "r²SCAN, with Bader's analysis of the density", "program": "our DFT code", "known_error": "In our tests on over 100 crystals, our DFT code's and VASP's mean charges of an element differed by 0.01 e in the median, and by about 0.3 e at most, in perchlorates, where our DFT code's match a calculation with all the electrons."}, "notes": ["Sites are numbered by element in the order of the structure's list, and are given only where an element's atoms differ by 0.05 e or more.", "A Bader charge is not an oxidation state: in a salt it's usually smaller, and in an alloy it also counts how the atoms share the space.", "Our own script averages the atoms' charges, and gives any maximum of the density on a bond between two like atoms of a non-metal or metalloid to those atoms.", "Electrons between the atoms, as in an electride, count as an atom's unless the density has a maximum there.", "The remaining notes are on the crystal's structure and ground state.", "r²SCAN puts the magnetic metals Cr, Fe and Co too low in energy beside many of their compounds, so one that has been made can seem unstable, most of all where that element is among its competing phases.", "r²SCAN can give a metal moments that are too large, or that the real one lacks, and can choose the wrong order."], "values": {"mean_charges_e": {"Fe": 0.38, "Ni": -0.23}, "charges_of_unlike_sites_e": {"Fe1": 0.29, "Fe2": 0.43, "Ni1": -0.15, "Ni2": -0.25, "Ni3": -0.25}, "mean_basin_volumes_Å3": {"Fe": 10.5, "Ni": 11.3}}, "structure": {"cell": {"a": 7.062, "b": 7.113, "c": 3.51}, "sites": [["Fe", "2a", 0, 0, 0], ["Fe", "4j", 0, 0.2541, 0.5], ["Ni", "2b", 0.5, 0, 0], ["Ni", "4e", 0.25, 0.25, 0], ["Ni", "4h", 0.2502, 0, 0.5]], "relaxed_in": "r²SCAN", "starting_structure": "a calculated one from the Alexandria database"}, "ground_state": {"method": "r²SCAN", "program": "our DFT code", "energy_above_hull_meV_per_atom": 13, "magnetic_order": "ferromagnetic"}, "run_times": {"this_property": ["Our DFT code, r²SCAN single point with Bader charges (8 atoms, 1,008 k-points, spin-polarised): 40 s on 16 vCPUs (AMD EPYC)."]}}